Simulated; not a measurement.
{"formula": "BiInRuO6", "space_group": "P-31c", "property": "relaxed structure and formation energy", "method": {"name": "r²SCAN", "program": "dft", "known_error": "On oxides and halides in our tests, it missed measured formation enthalpies by 0.07 eV per atom and volumes by 1% on average. Its competing phases and elements may have used any of our builds. Put on one zero, their energies agreed within 0.13 meV per atom in nine of ten, but about one magnetic run in fifty ended in another state."}, "notes": ["A learned potential took the relaxation's first steps, and DFT finished it. No distortion of lower symmetry was looked for, except any that an order of spins or orbitals brings, so the crystal may be unstable against one.", "The values with spin–orbit coupling rest on a further run, with no atom moved and the spins started along c. All the others leave it out. In our tests on four compounds of Pb, formation energies lay 0.12 eV per atom below measured enthalpies on average without the coupling, and 0.03 below with it.", "The hull is built from a list of measured and predicted phases of these elements, in the same method. Most of those were relaxed by a learned potential and then loosely by DFT, which in a few left the potential's cell as it was.", "In our tests the cohesive energies of 22 transition metals missed by 0.4 eV per atom on average, and a compound carries its elements' errors in proportion.", "Without spin–orbit coupling, which lowers free atoms of Tl, Pb, Bi and Po, the cohesive energy is too high.", "The states at the Fermi level are averaged over about 0.1 eV.", "Our list of phases has no other structure of this formula, so none was compared.", "Without a U, r²SCAN can turn an insulating oxide or halide with moments into a metal.", "The magnetic orders were compared without spin–orbit coupling, which is strong on Ru, and can change which is lowest.", "r²SCAN can give a metal moments that are too large, or that the real one lacks, and can choose the wrong order."], "structure": {"cell": {"a": 5.369, "c": 9.269}, "sites": [["Bi", "2b", 0, 0, 0], ["In", "2c", "1/3", "2/3", 0.25], ["Ru", "2d", "2/3", "1/3", 0.25], ["O", "12i", 0.0288, 0.3728, 0.6326]], "relaxed_in": "r²SCAN", "before_relaxation": {"source": "a calculated one from the Alexandria database", "space_group": "P-31c", "cell": {"a": 5.458, "c": 9.496}, "sites": [["Bi", "2b", 0, 0, 0], ["In", "2c", "1/3", "2/3", 0.25], ["Ru", "2d", "2/3", "1/3", 0.25], ["O", "12i", 0.0308, 0.3779, 0.6341]]}}, "values": {"formation_energy_eV_per_atom": -1.23, "energy_above_hull_meV_per_atom": 81, "cohesive_energy_eV_per_atom": 4.34, "band_gap_eV": 0.0, "states_at_fermi_level_per_eV_per_atom": 0.18, "unenhanced_sommerfeld_coefficient_mJ_per_K2_per_mol_of_atoms": 0.42, "density_g_per_cm3": 7.48, "volume_Å3_per_atom": 12.85, "magnetic_order": "ferromagnetic", "kind_of_order_is_decided_in_this_method": true, "net_moment_μB_per_formula_unit": 2.08, "formation_energy_with_spin_orbit_eV_per_atom": -1.173, "band_gap_with_spin_orbit_eV": 0.0, "states_at_fermi_level_with_spin_orbit_per_eV_per_atom": 0.15, "dimensions_of_bonding": 3, "is_polar": false, "nearest_neighbours_Å": {"Ru–O": 1.94, "In–O": 2.14, "Bi–O": 2.29}, "neighbours": {"Bi": "6 O at 2.29 Å [BiO₆ octahedron, angles 86 to 94°]", "In": "6 O at 2.14 Å [InO₆ octahedron, angles 76 to 97°]", "Ru": "6 O at 1.94 Å [RuO₆ octahedron]", "O": "1 Ru at 1.94 Å, 1 In at 2.14 Å and 1 Bi at 2.29 Å"}, "shortest_distances_of_other_pairs_Å": {"In–Ru": 3.1, "Bi–In": 3.87, "Bi–Ru": 3.87}, "lowest_mixture_of_other_formulas": [{"formula": "BiRuO4", "space_group": "P2_1/c", "share_of_atoms": 0.667, "formation_energy_eV_per_atom": -1.193, "structure_is_from": "Alexandria"}, {"formula": "In2O3", "space_group": "Ia-3", "share_of_atoms": 0.278, "formation_energy_eV_per_atom": -1.851, "structure_is_from": "the Materials Project"}, {"formula": "O2", "space_group": "C2/m", "share_of_atoms": 0.056, "formation_energy_eV_per_atom": -0.028, "structure_is_from": "the Materials Project"}], "energy_above_that_mixture_meV_per_atom": 81}, "notes_on_the_results": {"notes": ["Through its 6 O, Bi shares corners with 6 In and 6 Ru. Through its 6 O, In shares edges with 3 Ru, and corners with 6 Bi. Through its 6 O, Ru shares edges with 3 In, and corners with 6 Bi.", "The formation energy is relative to rhombohedral Bi, tetragonal In, hcp Ru and O₂ molecules.", "Its electrons could fill whole bands, but these overlap the next by at least 1.00 eV."]}, "run_times": {"relaxation_and_ground_state": ["The learned potential PET-MAD, first guess at the structure, which DFT may not use (18 atoms): 11 s on 4 vCPUs (AMD EPYC).", "r²SCAN single point, 4 runs (18 atoms): from 13 s (144 k-points, light settings) to 27 s (144 k-points, spin-polarised, light settings) on 4 vCPUs (AMD EPYC), summing to 75 s.", "r²SCAN single point, 7 runs (spin-polarised): from 12 s (36 atoms, 72 k-points, light settings) to 62 s (36 atoms, 300 k-points) on 16 vCPUs (AMD EPYC), summing to 2.9 min.", "r²SCAN relaxation, 2 runs (spin-polarised): 17 s (18 atoms, 196 k-points, 7 steps) and 53 s (36 atoms, 90 k-points, 6 steps) on 16 vCPUs (AMD EPYC).", "r²SCAN single point with band energies (18 atoms, 600 k-points, bands at 123 k-points, spin-polarised): 39 s on 16 vCPUs (AMD EPYC).", "r²SCAN single point with density of states (18 atoms, 96 k-points, 768-point k-mesh for the density of states, spin-polarised): 16 s on 16 vCPUs (AMD EPYC).", "r²SCAN+SOC single point with density of states (18 atoms, 96 k-points, 768-point k-mesh for the density of states): 45 s on 16 vCPUs (AMD EPYC).", "Together these used 97 vCPU-minutes."]}}